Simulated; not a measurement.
{"formula": "Al4Sb3As", "space_group": "P-43m", "property": "point defect", "of": {"defect": "Si on Al's site"}, "method": {"name": "HSE06 supercell at one k-point, with the atoms relaxed from where r²SCAN+rVV10 left them after a search in PBEsol, and corrected for its size, with r²SCAN+rVV10's changes of energy in a larger supercell of 96 atoms", "program": "VASP 6.6.1, with our DFT code for the band gap and the permittivities, and pydefect 0.10.1 for the correction", "known_error": "Twenty donors' levels were 0.13 eV from measured ones on average, but the eight deeper than 0.1 eV were 0.3 off and the worst 1.2; those tests had no larger supercell and no relaxation in the hybrid."}, "notes": ["Charges from +1 to −1 were calculated, in a supercell of 48 atoms whose images lie 10.5 Å apart. There, at one mean-value k-point, away from Γ, VASP relaxed ten defect structures with PBEsol, and then, with r²SCAN+rVV10, the best at each charge that the defect held. A relaxation stops, often at its first step in the second functional, once it is predicted to gain under 4 meV more in the first or 8 meV in the second, and that gain is counted. One that runs out of steps may have up to 50 meV left. The size correction (after Kumagai and Oba) uses a static permittivity of 11.3.", "A DX centre isn't ruled out, since the search has missed that deep state of charge −1 in other such donors. Only the nearest neighbours are listed, so longer bonds may be left out.", "A shallow level's depth isn't the hybrid's own, since the model takes its mass and permittivity from the study in r²SCAN.", "The remaining notes are on the crystal's structure and ground state.", "Without spin–orbit coupling, a narrow gap in r²SCAN+rVV10 of a compound of Sb, Te, Hg or Tl can be too wide as well as too narrow.", "With spin–orbit coupling a gap in r²SCAN+rVV10 is usually too narrow, so it needn't be nearer the real one than the gap without."], "values": {"host_band_gap_eV": 1.44, "stable_charges": [1, 0], "transition_levels": [{"charges": "+1/0", "above_valence_band_eV": 1.42, "below_conduction_band_eV": 0.02, "kind": "shallow donor"}]}, "structure": {"cell": {"a": 6.035}, "sites": [["Al", "4e", 0.2402, 0.2402, 0.2402], ["Sb", "3c", 0, 0.5, 0.5], ["As", "1a", 0, 0, 0]], "relaxed_in": "r²SCAN+rVV10", "starting_structure": "an ordered model of a disordered alloy, made by putting other elements into a structure from the Materials Project or the Crystallography Open Database and relaxing it with the learned potential PET-OMat"}, "ground_state": {"method": "r²SCAN+rVV10", "program": "our DFT code", "energy_above_hull_meV_per_atom": 25, "magnetic_order": "none"}, "notes_on_the_results": {"notes": ["VASP then relaxed the perfect cell and three of the defect's structures in HSE06, on the same lattice but without dispersion forces. The perfect cell's atoms moved by up to 0.01 Å, which gained 0.01 eV, and the defect's structures were given the same moves beforehand. The valence-band top is the perfect cell's highest level, moved by r²SCAN's step from its k-point to the true top. The gap of 1.44 eV is HSE06's by our DFT code on r²SCAN's structure, plus the 0.02 eV by which relaxing widened it at the cell's k-point. These values leave out spin–orbit coupling, which narrows the ground state's gap by 0.18 eV.", "With r²SCAN+rVV10, VASP also relaxed the states that are stable or nearly so in a larger supercell, of 96 atoms whose images lie 14.8 Å apart, and corrected them likewise. That changed their energies by +0.02 eV at +1 and +0.05 eV at 0. HSE06 wasn't run in that cell, and its energies at those charges are given the same changes.", "As the Fermi level rises through the gap, the defect's charge goes from +1 to 0. (+1/0) is shallow: no deeper state of its electron was found, and a hydrogen-like model with a calculated band mass of 0.2 free-electron masses binds it by roughly 0.021 eV. No negative state was found to be stable in the gap (though the crossing (+1/−1) lies only 0.26 eV inside the conduction band).", "Counting from the valence-band top, the study from r²SCAN+rVV10's energies, in HSE06's gap of 1.42 eV on r²SCAN's structure, has (+1/0) shallow, about 0.021 eV from the conduction-band bottom by a hydrogen-like model.", "At a charge of +1, it has 1 As at 2.46 Å and 3 Sb at 2.60 Å, where Al had 1 As at 2.52 Å and 3 Sb at 2.65 Å.", "At a charge of −1 it can rearrange, but the best such structure that was found misses being stable by 0.55 eV where it comes nearest: it has 1 As at 2.47 Å, 2 Sb at 2.61 Å and 1 Al at 2.94 Å, where Al had 1 As at 2.52 Å and 3 Sb at 2.65 Å, and lies 1.5 Å off the site.", "The defect's own relaxation in HSE06 gained 0.00 eV at +1, 0.00 eV at 0 and 0.01 eV at −1."]}, "run_times": {"this_property": ["Our DFT code, r²SCAN single point, 2 runs (8 atoms): 6 s (54 k-points) and 7 s (256 k-points) on 4 vCPUs (AMD EPYC).", "Our DFT code, r²SCAN single point with band energies, 3 runs (8 atoms): from 5 s (54 k-points, bands at 4 k-points) to 6 s (5×5×5 k-mesh, bands at 4 k-points) on 4 vCPUs (AMD EPYC), summing to 17 s.", "Our DFT code, HSE06 single point with band energies (8 atoms, 5×5×5 k-mesh, bands at 1 k-point): 32 s on 16 vCPUs (AMD EPYC).", "Our DFT code, r²SCAN DFPT Γ-point phonons, permittivity and Born charges with their ground state (8 atoms, 5×5×5 k-mesh, 5×5×5 k-mesh for the density and further k-points of its own for the field's response): 25 s on 16 vCPUs (AMD EPYC).", "pydefect, finite-size charge corrections, 12 runs: 2 to 3 s each on 4 vCPUs, summing to 25 s.", "Its runs, timed or not, include those on the perfect crystal, and the semilocal search for the defect's structures."]}}